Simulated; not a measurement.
{"formula": "BiOs2O6", "space_group": "C2/c", "property": "altermagnetism and spin splitting", "method": {"name": "r²SCAN", "program": "The DFT code and BoltzTraP2 26.3.1", "known_error": "Its classing of a given order agreed with a second analysis for all 137 antiferromagnets in our tests, and r²SCAN overstated the largest splitting by 40% in the one metal that we set against photoemission (Yang et al., arXiv:2405.12575)."}, "notes": ["These values belong to the calculated collinear order, which may well not be the real one, and another order would have others.", "The remaining notes are on the crystal's structure and ground state.", "Without a U, r²SCAN can turn an insulating oxide or halide with moments into a metal.", "The magnetic orders were compared without spin–orbit coupling, which is strong on Os, and can change which is lowest.", "r²SCAN can give a metal moments that are too large, or that the real one lacks, and can choose the wrong order."], "caution": "Some of these results are doubtful; see the notes after them.", "structure": {"cell": {"a": 16.061, "b": 4.876, "c": 5.489, "beta": 92.35}, "sites": [["Bi", "4e", 0, 0.2342, 0.25], ["Os", "8f", 0.1796, 0.2648, 0.8844], ["O", "8f", 0.0697, 0.0987, 0.9144], ["O", "8f", 0.1351, 0.4657, 0.6058], ["O", "8f", 0.2159, 0.0273, 0.168]], "relaxed_in": "r²SCAN", "starting_structure": "a calculated one from the Open Quantum Materials Database"}, "values": {"is_altermagnet": true, "largest_spin_moment_within_a_sphere_μB": 0.33, "wave_type": "d", "mean_splitting_in_the_top_1_eV_of_filled_states_eV": 0.117, "mean_splitting_in_the_bottom_1_eV_of_empty_states_eV": 0.076, "largest_splitting_in_those_filled_states_eV": 0.437, "largest_spin_polarisation_of_a_current_percent": 26, "is_clearly_below_other_sorts_of_order": false, "best_other_order_less_best_altermagnet_meV_per_magnetic_atom": 1.6}, "ground_state": {"method": "r²SCAN", "program": "dft", "energy_above_hull_meV_per_atom": 0, "magnetic_order": "antiferromagnetic", "kind_of_order_is_decided_in_this_method": false}, "notes_on_the_results": {"notes": ["In the calculated order, spins are parallel out to 2.55 Å, and opposed in all of the Os–Os pairs at 3.58 Å and in all at 3.68 Å. The real crystal's pattern can be another.", "It is an altermagnet, of d-wave type. No translation or inversion takes one spin's atoms to the other's, but a twofold rotation does. So the two spins' bands are split, with a sign that changes across two surfaces through Γ. Of the orders that were searched, the best that isn't an altermagnet lies within 4 meV per Os of it, which is too close to rank. That compares the best order of each sort on the structure and k-points of the search's rougher runs, and so leaves out what each gains by relaxing. The two oppose about the same shares of the near pairs of spins, so a list of orders by those shares may show them as one. An order that alternates from cell to cell is no altermagnet. For each of the 5 distinct ways to double the cell, the one that is most like this order was also run, with no atom moved from this order's own relaxed structure. The lowest of those, which alternates across the (100) planes, lies within 4 meV per Os of it, which is too close to rank. The energy that is given for the best other order counts the lowest of the doubled cells too.", "The splittings leave out spin–orbit coupling, and are between each band and the same band of the other spin at its k-point. A mean splitting is over a mesh of 1,009 k-points that is skewed to keep off the planes where symmetry allows no splitting. The largest splitting found in the top 1 eV of the filled states is 0.44 eV, between −0.44 and 0.00 eV from the Fermi level, at a point near k = (0.17, 0.28, −0.17). Bands are paired in order of energy, which understates a splitting where they cross. By BoltzTraP2, at 300 K and with one relaxation time for both spins, a current is polarised by up to 26%, one way roughly along [1 3 1] and the other way roughly along [1 −3 1]. Here k is in the reciprocal axes of the conventional cell. Spin–orbit coupling can quench or turn the moments of Os, so the real order is unsure.", "The remaining notes are on the crystal's structure and ground state.", "The magnetic order is undecided, since the lowest states are too close to rank with confidence.", "Spin–orbit coupling takes the ground state's density of states at the Fermi level from 0.31 to 0.43 per eV per atom.", "Spin–orbit coupling takes the ground state's largest spin moment from 0.32 to 0.04 μB."]}, "run_times": {"this_property": ["r²SCAN single point with band energies (18 atoms, 400 k-points, bands at 504 k-points, spin-polarised): 56 s on 16 vCPUs (AMD EPYC).", "BoltzTraP2, band interpolation and Boltzmann transport for one spin (18 atoms, 6 bands, 488 irreducible k-points): 3 s on 16 vCPUs (Intel Xeon).", "r²SCAN single point, 10 runs (spin-polarised): from 23 s (18 atoms, 192 k-points) to 3.8 min (36 atoms, 96 k-points) on 16 vCPUs, summing to 15 min.", "Together these used 4.4 vCPU-hours."]}}